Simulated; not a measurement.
{"formula": "HoWB4", "space_group": "Pbam", "property": "relaxed structure and formation energy", "method": {"name": "r²SCAN", "program": "our DFT code", "known_error": "On compounds of trivalent lanthanides with 4f in the core in our tests, it missed measured volumes by 1.5% and five formation enthalpies by 0.1 eV per atom on average. Its competing phases and elements may have used one too. Put on one zero, their energies agreed within 0.13 meV per atom in nine of ten, but about one magnetic run in fifty ended in another state."}, "notes": ["A learned potential took the relaxation's first steps, and DFT finished it. No distortion of lower symmetry was looked for, except any that an order of spins or orbitals brings, so the crystal may be unstable against one.", "The values with spin–orbit coupling rest on a further run, with no atom moved. All the others leave it out. In our tests on six compounds, our DFT code and VASP differed by 0.01 eV per atom on average in the coupling's effect on the formation energy.", "The hull is built from a list of measured and predicted phases of these elements, in the same method. Most of those were relaxed by a learned potential and then loosely by DFT, which in a few left the potential's cell as it was.", "A label such as B1 counts that element's sites, in the structure's order.", "Our list of phases has no other structure of this formula, so none was compared.", "Ho is calculated as trivalent, with its 4f electrons held in the core, so their moment and levels are left out. Its PAW file is pslibrary's, regenerated with an added f projector that was set by agreement with VASP.", "Holding 4f in the core leaves false steps in formation energy from one lanthanide to the next. The energy above the hull mostly cancels these steps. A frozen 4f shell overstates the lanthanides' contraction. In our r²SCAN tests against measured cells, insulators' volumes were typically 2% too large with Pr or Nd and 1 to 2% too small with Dy to Tm, against 0.5% too large with Y, La or Lu.", "In an intermetallic compound, boride, carbide or silicide of a transition metal, the gap in r²SCAN can be too wide as well as too narrow.", "Its values with spin–orbit coupling are our DFT code's without it, plus the changes that VASP finds in r²SCAN, since our DFT code can't add it with our PAW files that hold 4f electrons in the core."], "caution": "Some of these results are doubtful; see the notes after them.", "structure": {"cell": {"a": 6.009, "b": 11.61, "c": 3.608}, "sites": [["Ho", "4g", 0.1275, 0.1493, 0], ["W", "4g", 0.1303, 0.4159, 0], ["B", "4h", 0.0236, 0.6935, 0.5], ["B", "4h", 0.114, 0.5475, 0.5], ["B", "4h", 0.1335, 0.9681, 0.5], ["B", "4h", 0.213, 0.8136, 0.5]], "relaxed_in": "r²SCAN", "before_relaxation": {"source": "a calculated one from the Materials Project", "space_group": "Pbam", "cell": {"a": 6.015, "b": 11.619, "c": 3.61}, "sites": [["Ho", "4g", 0.1278, 0.1493, 0], ["W", "4g", 0.1306, 0.4158, 0], ["B", "4h", 0.0232, 0.6934, 0.5], ["B", "4h", 0.1139, 0.5475, 0.5], ["B", "4h", 0.1334, 0.9681, 0.5], ["B", "4h", 0.2127, 0.8136, 0.5]]}}, "values": {"formation_energy_eV_per_atom": -0.661, "energy_above_hull_meV_per_atom": 0, "band_gap_eV": 0.27, "gap_is_direct": false, "least_direct_gap_eV": 0.43, "density_g_per_cm3": 10.35, "volume_Å3_per_atom": 10.49, "magnetic_order_without_4f_moments": "none", "formation_energy_with_spin_orbit_eV_per_atom": -0.65, "band_gap_with_spin_orbit_eV": 0.29, "least_direct_gap_with_spin_orbit_eV": 0.44, "dimensions_of_bonding": 3, "is_polar": false, "nearest_neighbours_Å": {"B–B": 1.76, "W–B": 2.36, "Ho–B": 2.66}, "neighbours": {"Ho": "14 B at 2.66 to 2.81 Å, 4 W (2 at 3.08, 1 at 3.10 and 1 at 3.11 Å) and 2 Ho at 3.61 Å", "W": "10 B (4 at 2.36, 4 at 2.37 and 2 at 2.39 Å), 1 W at 2.50 Å and 4 Ho (2 at 3.08, 1 at 3.10 and 1 at 3.11 Å)", "B1": "3 B (1 at 1.78, 1 at 1.80 and 1 at 1.87 Å), 2 W at 2.39 Å and 4 Ho (2 at 2.72 and 2 at 2.81 Å)", "B2": "3 B (1 at 1.76 and 2 at 1.78 Å), 4 W (2 at 2.36 and 2 at 2.37 Å) and 2 Ho at 2.66 Å", "B3": "3 B (1 at 1.77, 1 at 1.78 and 1 at 1.86 Å), 2 W at 2.37 Å and 4 Ho (2 at 2.75 and 2 at 2.77 Å)", "B4": "3 B (1 at 1.80, 1 at 1.86 and 1 at 1.87 Å), 2 W at 2.36 Å and 4 Ho (2 at 2.76 and 2 at 2.80 Å)"}, "lowest_mixture_of_other_formulas": [{"formula": "HoB4", "space_group": "P4/mbm", "share_of_atoms": 0.417, "formation_energy_eV_per_atom": -0.671, "structure_is_from": "the Materials Project"}, {"formula": "HoWB3", "space_group": "P2_1/m", "share_of_atoms": 0.417, "formation_energy_eV_per_atom": -0.646, "structure_is_by_analogy": true}, {"formula": "WB", "space_group": "I4_1/amd", "share_of_atoms": 0.167, "formation_energy_eV_per_atom": -0.379, "structure_is_from": "the Materials Project"}], "energy_above_that_mixture_meV_per_atom": -49}, "notes_on_the_results": {"notes": ["With a gap as narrow as this crystal's, r²SCAN can put the wrong valley lowest, as it does in Ge.", "The formation energy is relative to hcp Ho (taken without spin, though weak 5d moments would lower it by about 20 meV per atom), bcc W and α-rhombohedral B.", "The relaxed crystal is itself among the listed phases, one from the Materials Project, and the Materials Project or the COD lists a sample in its space group.", "No moments survive from a start with parallel spins.", "The band gap is indirect, from the zone-boundary point k = (0.5, 0, 0) to a point near k = (0.38, 0, 0.11). At their nearest, the two edges' k-points lie 0.23 Å⁻¹ apart. The least direct gap lies at a point near k = (0.33, 0, 0). Here k is in the reciprocal axes of the conventional cell.", "In VASP's r²SCAN, the gap with spin–orbit coupling is 0.29 eV, against 0.27 eV without it."]}, "run_times": {"relaxation_and_ground_state": ["The learned potential PET-OMat, first guess at the structure, which DFT may not use (24 atoms): 8 s on 4 vCPUs (AMD EPYC).", "Our DFT code, r²SCAN single point, 2 runs (24 atoms): 19 s (162 k-points) and 23 s (32 k-points, spin-polarised) on 4 vCPUs (AMD EPYC).", "Our DFT code, r²SCAN single point (24 atoms, 192 k-points): 11 s on 16 vCPUs (AMD EPYC).", "Our DFT code, r²SCAN relaxation (24 atoms, 72 k-points, 5 steps): 9 s on 16 vCPUs (AMD EPYC).", "Our DFT code, r²SCAN single point with band energies, 3 runs (24 atoms, 135 k-points): from 7 s (bands at 7 k-points) to 12 s (bands at 37 k-points) on 16 vCPUs (AMD EPYC), summing to 28 s."]}}